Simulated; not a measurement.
{"subject": "A step of wet etching: the Si–Si bond of SiH(OH)–SiH₂ in the ring SiH(OH)(SiH₂)₅, attacked in water by HF, with 3 further water molecules", "context": "The cluster is a free molecule that stands for one site of amorphous silicon, with no lattice to hold it. The etchant is met in dilute HF. Clusters and etchants are crossed systematically, so this needn't be a workable etch, and one step's rate isn't a film's etch rate.", "cluster_smiles": "O[SiH:1]1[SiH2][SiH2][SiH2][SiH2][SiH2:2]1", "etchant_smiles": "[FH:3]", "numbered_atoms": "1 is the centre, 2 leaves it, and 3 or an atom like it attacks. Protons on N, O, S and halogens are free to move, so the names are of the starting forms.", "total_charge": 0, "method": {"search": "A learned potential (OrbMol-v2), with a correction for the solvent that we fitted to DFT, searched at random for the complexes, intermediates and saddles, with protons passing directly or by way of the other molecules. It kept only paths on which the named etchant breaks the named bond, though a water may bind the centre too, and which leave the cluster's other bonds whole. So an attack by another of the molecules, on another bond or on a capping group may be faster. Most of that search ran on a quicker network that we taught to copy the potential, which then refined the lowest. All structures are closed shells, so no path by way of radicals, or of the solid's own electrons and holes, was searched.", "structures_and_vibrations": "B3LYP-D4 in PySCF, in a C-PCM continuum of water with SMD's radii (but at least 2 Å for metals), then converged the lowest candidates, followed each saddle downhill to both its ends by relaxations in short steps, and gave the vibrations, by differences of its forces. Its basis is def2-SVP on H to F, and def2-TZVP on heavier atoms without the main groups' f functions, with diffuse functions on N, chalcogens and halogens. Every structure, vibration and energy here is from DFT or beyond. ", "energies": "Final energies are single points by PySCF, in the def2-TZVPD basis with density fitting, in SMD's continuum of water at 25 °C, with SMD18's radii for Br and I and at least 2 Å for each metal. Elements past Kr have def2's scalar-relativistic core potentials, and there is no other relativity, no spin–orbit coupling and no counterpoise correction. The second continuum is C-PCM, with 1.2 times the van der Waals radii (1.32 Å for H, and at least 2.4 Å for metals) and no surface tensions. The values in a vacuum are on the same structures. There most ions with two or more negative charges don't bind their last electrons, which only the basis holds in. CCSD(T) is a composite estimate of its basis limit in a vacuum, with ωB97M-V's solvation energy added: Hartree–Fock in quadruple zeta, MP2's correlation extrapolated from triple and quadruple zeta (both by PySCF), and Psi4's DLPNO-CCSD(T) less its local MP2 in triple zeta, with its normal cut-offs, but for a tight one on pairs and looser ones on triples. The bases are jun-cc-pV(n+d)Z for H, B to F and Al to Cl, cc-pwCVnZ for the d block, and aug-cc-pwCVnZ less its highest diffuse shell for the heavier p block, with core potentials from Cu on. The d block's outer cores and the heavier p block's d shells are correlated, and other cores are frozen. On 14 small reactions of ours, the local approximation was 0.014 eV (0.6% of their mean size) from canonical CCSD(T) on average, and at most 0.04 eV (3%), and bound every complex a little too weakly.", "charges_and_bond_orders": "Charges, Wiberg's bond orders (both in intrinsic atomic orbitals) and frontier levels are ωB97M-V's in SMD. Atoms are numbered by their lines in that point's own structure, and angles are in degrees.", "free_energies": "A free energy adds to each method's energy the zero-point and thermal terms of a rigid rotor and harmonic oscillator, with Grimme's free-rotor entropy for soft modes, at 1 mol/L. Each state is the lowest arrangement that was found for it, with no symmetry number or entropy of conformers, so values are for one bond. Changes of conformer and of hydrogen bonds, the moves of protons away from an intermediate's centre or within the reactants' and products' complexes, and a metal's uptake of water are all taken to be fast.", "barriers_and_rates": "The barrier is the largest rise in free energy along the path, from the separate reactants, their complex, or any intermediate that is reached before that rise's top. B3LYP-D4, with estimated thermal terms, judges which minima off the path are so reached. But where such a minimum seemed deep enough to raise the barrier, and its way in lay within about 30 kJ/mol of that top, ωB97M-V at 25 °C settles it for all methods. Every method's barrier is along the path that is lowest by ωB97M-V, which needn't be its own lowest. Rates are Eyring's, with no tunnelling or recrossing. The continuum is that of pure water at 25 °C at every temperature, which is a rough stand-in for a hot or concentrated bath, and its own entropy is counted in the energy. Bringing molecules together costs a gas's entropy here, so a barrier from the separate reactants probably grows too fast with temperature, by roughly 15 kJ/mol in 100 K, and these rates give no reliable activation energy."}, "known_errors": "These calculations missed their check against measurements, in every method. On 31 measured rates of molecules in water, ωB97M-V's barriers are 13 kJ/mol (17%) off on average, which is over a hundredfold in rate. It orders 49 of 53 clearly different pairs of molecules' rates rightly, but its differences are about as far off as the measured ones are large. Against 19 etch rates of Si, Ge and their compounds, each taken as one site's barrier, it's 27 kJ/mol (30%) off, and orders only 16 of 21 clear pairs rightly, so it doesn't predict selectivities. Its 22 activation energies are 30 kJ/mol (51%) too low on average. No molecule tested an oxidation, fluoride's attack on Si, or any bond of Si or Ge but Si–O, and nothing tested HfO₂, ZrO₂, a low-k film or any III–V compound but AlN. For Si–Si and Si–H bonds, ωB97M-V's barriers are 4 kJ/mol (5%) off on average against five etch rates of silicon, in baths with no oxidant. In our own tests, three new searches in place of the one, with an earlier and less thorough way of following them up, moved 102 barriers by 4 kJ/mol (6%) on average, 13 of them by over 10, and by at most 26. Converging and vibrating the structures again in a triple-zeta basis on every atom moved 21 smaller cases' barriers by 1.2 kJ/mol (1.4%) on average, and by at most 4. The forces leave out the grid's response. Adding it, on a finer grid, moved 34 structures' free energies by 0.3 kJ/mol on average (0.4% of a typical barrier), and by at most 3.", "separate_reactants": {"about": "The zero of every level is the cluster alone at 1 mol/L, and the etchant together with its waters at 1 mol/L, each in the continuum.", "cluster": {"centre": "Si2", "centre's_charge": 0.71, "centre's_neighbours": [{"atoms": "Si2–Si7", "group": "SiH₂(Si), which leaves", "length_ang": 2.347, "bond_order": 0.97, "charge": 0.19}, {"atoms": "Si2–O1", "group": "OH", "length_ang": 1.676, "bond_order": 0.74, "charge": -0.91, "hydrogen_bonds_accepted": 0, "angle_from_the_leaving_atom": 105}, {"atoms": "Si2–Si3", "group": "SiH₂(Si)", "length_ang": 2.355, "bond_order": 0.95, "charge": 0.17, "angle_from_the_leaving_atom": 110}, {"atoms": "Si2–H9", "group": "H", "length_ang": 1.492, "bond_order": 0.91, "charge": -0.15, "angle_from_the_leaving_atom": 111}], "highest_filled_eV": -9.271, "lowest_empty_eV": 0.668}, "etchant_with_its_waters": {"molecules": "HF + 3 H₂O", "highest_filled_eV": -11.694}}, "mechanism": "associative: the centre takes a new group, and the bond breaks afterwards", "lowest_path_found": [{"point": "the reactants' complex", "molecules": "Si₆H₁₂O + HF + 3 H₂O", "free_energy_at_25_C_kJ_per_mol": {"ωB97M-V": 18.8, "PBE0-D3(BJ)": 12.1, "r²SCAN-D4": 14.0, "LC-ωPBE-D3(BJ)": 16.0, "ωB97M-V in C-PCM": 23.5}, "energy_without_thermal_terms_by_ωB97M-V_kJ_per_mol": -38.1, "centre": "Si2", "centre's_charge": 0.71, "centre's_neighbours": [{"atoms": "Si2–Si7", "group": "SiH₂(Si), which leaves", "length_ang": 2.352, "bond_order": 0.97, "charge": 0.18}, {"atoms": "Si2–O1", "group": "OH", "length_ang": 1.668, "bond_order": 0.75, "charge": -0.89, "hydrogen_bonds_accepted": 1, "angle_from_the_leaving_atom": 108}, {"atoms": "Si2–Si3", "group": "SiH₂(Si)", "length_ang": 2.354, "bond_order": 0.96, "charge": 0.17, "angle_from_the_leaving_atom": 110}, {"atoms": "Si2–H13", "group": "H", "length_ang": 1.493, "bond_order": 0.9, "charge": -0.15, "angle_from_the_leaving_atom": 109}]}, {"point": "saddle 1", "what": "Between the two ends of its descents, Si2–F8 forms, H24 moves from F8 to O10 and H28 moves from O10 to O9.", "unstable_mode_per_cm": "538i", "that_mode_mostly_changes": ["O10–H28", "O9–H28"], "free_energy_at_25_C_kJ_per_mol": {"ωB97M-V": 54.5, "PBE0-D3(BJ)": 58.1, "r²SCAN-D4": 49.6, "LC-ωPBE-D3(BJ)": 55.5, "ωB97M-V in C-PCM": 63.1}, "energy_without_thermal_terms_by_ωB97M-V_kJ_per_mol": -1.4, "centre": "Si2", "centre's_charge": 0.74, "centre's_neighbours": [{"atoms": "Si2–Si7", "group": "SiH₂(Si), which leaves", "length_ang": 2.359, "bond_order": 0.94, "charge": 0.16}, {"atoms": "Si2–O1", "group": "OH", "length_ang": 1.783, "bond_order": 0.55, "charge": -0.91, "hydrogen_bonds_accepted": 1, "angle_from_the_leaving_atom": 98}, {"atoms": "Si2–Si3", "group": "SiH₂(Si)", "length_ang": 2.35, "bond_order": 0.95, "charge": 0.19, "angle_from_the_leaving_atom": 117}, {"atoms": "Si2–F8", "group": "F", "length_ang": 2.015, "bond_order": 0.27, "charge": -0.65, "hydrogen_bonds_accepted": 1, "angle_from_the_leaving_atom": 84}, {"atoms": "Si2–H13", "group": "H", "length_ang": 1.482, "bond_order": 0.91, "charge": -0.16, "angle_from_the_leaving_atom": 122}], "other_changing_bonds": [{"atoms": "F8–H24", "length_ang": 1.494, "bond_order": 0.17}, {"atoms": "O9–H28", "length_ang": 1.186, "bond_order": 0.44}, {"atoms": "O10–H28", "length_ang": 1.236, "bond_order": 0.4}]}, {"point": "intermediate 1", "what": "an adduct", "molecules": "Si₆H₁₂OF⁻ + H₃O⁺ + 2 H₂O", "free_energy_at_25_C_kJ_per_mol": {"ωB97M-V": 52.3, "PBE0-D3(BJ)": 51.7, "r²SCAN-D4": 47.7, "LC-ωPBE-D3(BJ)": 57.7, "ωB97M-V in C-PCM": 65.4}, "energy_without_thermal_terms_by_ωB97M-V_kJ_per_mol": -12.3, "centre": "Si2", "centre's_charge": 0.93, "centre's_neighbours": [{"atoms": "Si2–Si7", "group": "SiH₂(Si), which leaves", "length_ang": 2.352, "bond_order": 0.92, "charge": 0.13}, {"atoms": "Si2–O1", "group": "OH", "length_ang": 1.729, "bond_order": 0.63, "charge": -0.83, "hydrogen_bonds_accepted": 1, "angle_from_the_leaving_atom": 118}, {"atoms": "Si2–Si3", "group": "SiH₂(Si)", "length_ang": 2.49, "bond_order": 0.78, "charge": 0.01, "angle_from_the_leaving_atom": 92}, {"atoms": "Si2–F8", "group": "F", "length_ang": 1.801, "bond_order": 0.36, "charge": -0.65, "hydrogen_bonds_accepted": 1, "angle_from_the_leaving_atom": 90}, {"atoms": "Si2–H13", "group": "H", "length_ang": 1.494, "bond_order": 0.86, "charge": -0.19, "angle_from_the_leaving_atom": 122}]}, {"point": "saddle 2", "what": "Between the two ends of its descents, Si2–Si7 breaks.", "unstable_mode_per_cm": "54i", "that_mode_mostly_changes": ["Si2–Si7"], "free_energy_at_25_C_kJ_per_mol": {"ωB97M-V": 76.8, "PBE0-D3(BJ)": 83.7, "r²SCAN-D4": 78.6, "LC-ωPBE-D3(BJ)": 98.7, "ωB97M-V in C-PCM": 88.0}, "energy_without_thermal_terms_by_ωB97M-V_kJ_per_mol": 23.0, "centre": "Si2", "centre's_charge": 1.26, "centre's_neighbours": [{"atoms": "Si2–Si7", "group": "SiH₂(Si), which leaves", "length_ang": 3.645, "bond_order": 0.09, "charge": -0.33}, {"atoms": "Si2–O1", "group": "OH", "length_ang": 1.668, "bond_order": 0.69, "charge": -0.88, "hydrogen_bonds_accepted": 1, "angle_from_the_leaving_atom": 65}, {"atoms": "Si2–Si3", "group": "SiH₂(Si)", "length_ang": 2.343, "bond_order": 0.94, "charge": 0.13, "angle_from_the_leaving_atom": 76}, {"atoms": "Si2–F8", "group": "F", "length_ang": 1.644, "bond_order": 0.59, "charge": -0.59, "hydrogen_bonds_accepted": 1, "angle_from_the_leaving_atom": 164}, {"atoms": "Si2–H13", "group": "H", "length_ang": 1.481, "bond_order": 0.88, "charge": -0.17, "angle_from_the_leaving_atom": 87}]}, {"point": "intermediate 2", "what": "an intermediate with the bond broken and a new group on the centre", "molecules": "Si₆H₁₂OF⁻ + H₃O⁺ + 2 H₂O", "free_energy_at_25_C_kJ_per_mol": {"ωB97M-V": 59.9, "PBE0-D3(BJ)": 62.3, "r²SCAN-D4": 57.4, "LC-ωPBE-D3(BJ)": 78.8, "ωB97M-V in C-PCM": 72.4}, "energy_without_thermal_terms_by_ωB97M-V_kJ_per_mol": 9.7, "centre": "Si2", "centre's_charge": 1.28, "centre's_neighbours": [{"atoms": "Si2–Si7", "group": "SiH₂(Si), which leaves", "length_ang": 4.215, "bond_order": 0, "charge": -0.28}, {"atoms": "Si2–O1", "group": "OH", "length_ang": 1.647, "bond_order": 0.77, "charge": -0.88, "hydrogen_bonds_accepted": 1, "angle_from_the_leaving_atom": 42}, {"atoms": "Si2–Si3", "group": "SiH₂(Si)", "length_ang": 2.345, "bond_order": 0.94, "charge": 0.13, "angle_from_the_leaving_atom": 75}, {"atoms": "Si2–F8", "group": "F", "length_ang": 1.635, "bond_order": 0.6, "charge": -0.59, "hydrogen_bonds_accepted": 0, "angle_from_the_leaving_atom": 104}, {"atoms": "Si2–H13", "group": "H", "length_ang": 1.48, "bond_order": 0.89, "charge": -0.18, "angle_from_the_leaving_atom": 143}]}, {"point": "saddle 3", "what": "Between the two ends of its descents, H12 moves from O1 to Si7 and H27 moves from O10 to O1.", "unstable_mode_per_cm": "878i", "that_mode_mostly_changes": ["O1–H12", "Si7–H12"], "free_energy_at_25_C_kJ_per_mol": {"ωB97M-V": 62.6, "PBE0-D3(BJ)": 60.6, "r²SCAN-D4": 51.2, "LC-ωPBE-D3(BJ)": 76.5, "ωB97M-V in C-PCM": 75.8}, "energy_without_thermal_terms_by_ωB97M-V_kJ_per_mol": 19.1, "centre": "Si2", "centre's_charge": 1.28, "centre's_neighbours": [{"atoms": "Si2–Si7", "group": "SiH₂(Si), which leaves", "length_ang": 4.158, "bond_order": 0, "charge": -0.14}, {"atoms": "Si2–O1", "group": "OH", "length_ang": 1.631, "bond_order": 0.82, "charge": -0.93, "hydrogen_bonds_accepted": 1, "angle_from_the_leaving_atom": 39}, {"atoms": "Si2–Si3", "group": "SiH₂(Si)", "length_ang": 2.348, "bond_order": 0.93, "charge": 0.12, "angle_from_the_leaving_atom": 78}, {"atoms": "Si2–F8", "group": "F", "length_ang": 1.639, "bond_order": 0.6, "charge": -0.6, "hydrogen_bonds_accepted": 0, "angle_from_the_leaving_atom": 105}, {"atoms": "Si2–H13", "group": "H", "length_ang": 1.485, "bond_order": 0.88, "charge": -0.19, "angle_from_the_leaving_atom": 143}], "other_changing_bonds": [{"atoms": "O1–H12", "length_ang": 1.18, "bond_order": 0.45}, {"atoms": "O1–H27", "length_ang": 1.514, "bond_order": 0.19}, {"atoms": "Si7–H12", "length_ang": 1.902, "bond_order": 0.46}, {"atoms": "O10–H27", "length_ang": 1.034, "bond_order": 0.64}]}, {"point": "the products' complex", "molecules": "Si₆H₁₃OF + 3 H₂O", "free_energy_at_25_C_kJ_per_mol": {"ωB97M-V": -88.7, "PBE0-D3(BJ)": -64.2, "r²SCAN-D4": -77.4, "LC-ωPBE-D3(BJ)": -73.2, "ωB97M-V in C-PCM": -86.6}, "energy_without_thermal_terms_by_ωB97M-V_kJ_per_mol": -139.8, "centre": "Si2", "centre's_charge": 1.28, "centre's_neighbours": [{"atoms": "Si2–Si7", "group": "SiH₃(Si), which leaves", "length_ang": 3.962, "bond_order": 0, "charge": 0.4}, {"atoms": "Si2–O1", "group": "OH", "length_ang": 1.633, "bond_order": 0.8, "charge": -0.89, "hydrogen_bonds_accepted": 1}, {"atoms": "Si2–Si3", "group": "SiH₂(Si)", "length_ang": 2.347, "bond_order": 0.94, "charge": 0.15}, {"atoms": "Si2–F8", "group": "F", "length_ang": 1.638, "bond_order": 0.6, "charge": -0.59, "hydrogen_bonds_accepted": 0}, {"atoms": "Si2–H13", "group": "H", "length_ang": 1.483, "bond_order": 0.88, "charge": -0.18}]}], "barrier": {"at_25_C_kJ_per_mol": {"ωB97M-V": 76.8, "PBE0-D3(BJ)": 83.7, "r²SCAN-D4": 78.6, "LC-ωPBE-D3(BJ)": 98.7, "ωB97M-V in C-PCM": 88.0}, "range_over_the_methods_kJ_per_mol": 21.9, "that_range_as_percent_of_ωB97M-V's_barrier": 29, "by_ωB97M-V_it_runs": "from the separate reactants to saddle 2", "its_parts_by_ωB97M-V_kJ_per_mol": {"energy_in_a_vacuum": 79.0, "the_continuum": -56.0, "zero_point_energy": 4.9, "thermal_enthalpy": 1.3, "minus_T_times_entropy": 47.5}, "the_same_rise_by_the_structures'_B3LYP-D4_kJ_per_mol": 97.4}, "rates": [{"celsius": 25, "barrier_by_ωB97M-V_kJ_per_mol": 76.8, "log10_of_the_rate_per_second_with_1_mol_per_L_of_etchant": {"ωB97M-V": -0.7, "PBE0-D3(BJ)": -1.9, "r²SCAN-D4": -1.0, "LC-ωPBE-D3(BJ)": -4.5, "ωB97M-V in C-PCM": -2.6}, "log10_of_the_dilute_rate_constant_from_the_separate_reactants_by_ωB97M-V_L_per_mol_s": -0.7}, {"celsius": 80, "barrier_by_ωB97M-V_kJ_per_mol": 86.5, "log10_of_the_rate_per_second_with_1_mol_per_L_of_etchant": {"ωB97M-V": 0.1, "PBE0-D3(BJ)": -1.0, "r²SCAN-D4": -0.2, "LC-ωPBE-D3(BJ)": -3.2, "ωB97M-V in C-PCM": -1.6}}], "other_minima": [{"point": "intermediate 3", "what": "an adduct", "molecules": "Si₆H₁₃OF + 3 H₂O", "free_energy_at_25_C_kJ_per_mol": {"ωB97M-V": 17.2, "PBE0-D3(BJ)": 28.0, "r²SCAN-D4": 26.2, "LC-ωPBE-D3(BJ)": 22.3, "ωB97M-V in C-PCM": 20.3}, "energy_without_thermal_terms_by_ωB97M-V_kJ_per_mol": -41.1, "centre": "Si2", "centre's_charge": 0.7, "centre's_neighbours": [{"atoms": "Si2–Si7", "group": "SiH₂(Si), which leaves", "length_ang": 2.349, "bond_order": 0.97, "charge": 0.18}, {"atoms": "Si2–O1", "group": "OH₂", "length_ang": 2.379, "bond_order": 0.19, "charge": -0.76, "hydrogen_bonds_accepted": 0, "angle_from_the_leaving_atom": 85}, {"atoms": "Si2–Si3", "group": "SiH₂(Si)", "length_ang": 2.348, "bond_order": 0.97, "charge": 0.21, "angle_from_the_leaving_atom": 113}, {"atoms": "Si2–F8", "group": "F", "length_ang": 1.715, "bond_order": 0.48, "charge": -0.61, "hydrogen_bonds_accepted": 1, "angle_from_the_leaving_atom": 98}, {"atoms": "Si2–H13", "group": "H", "length_ang": 1.476, "bond_order": 0.92, "charge": -0.13, "angle_from_the_leaving_atom": 121}]}], "net_reaction": {"about": "That bond's reaction with the neutral reagent, between separate molecules in the continuum with no explicit water, each at 1 mol/L but for water, which is pure. Against eight measured equilibria, ωB97M-V's net reactions are 28 kJ/mol (109%) too favourable for the four in which HF replaces a borate's OH, and 6 (47%) off on average for the rest. Against the NBS tables (Wagman et al., J. Phys. Chem. Ref. Data 11, Suppl. 2, 1982), ωB97M-V in SMD hydrates a lone HF 14 kJ/mol (43%) too weakly, and a water 4 kJ/mol (16%) too strongly, which by itself makes the side with HF too high.", "smiles": "F + O[SiH]1[SiH2][SiH2][SiH2][SiH2][SiH2]1 >> O[SiH](F)[SiH2][SiH2][SiH2][SiH2][SiH3]", "free_energy_at_25_C_kJ_per_mol": {"ωB97M-V": -112.0, "PBE0-D3(BJ)": -89.5, "r²SCAN-D4": -106.6, "LC-ωPBE-D3(BJ)": -97.1, "CCSD(T)": -102.9, "ωB97M-V in C-PCM": -108.6}, "energy_without_thermal_terms_by_ωB97M-V_kJ_per_mol": -145.0}, "other_saddles_or_held_points": {"about": "These are the structures' own B3LYP-D4 energies, with no thermal terms, above the reactants' complex. None is on the paths above.", "list": [{"between": ["the reactants' complex", "intermediate 3"], "is_a_saddle": true, "energy_kJ_per_mol": 62.1, "changing_bonds_ang": ["O–H 1.21", "Si–F 1.80", "O–H 1.21", "O–H 1.02", "O–H 1.57"]}, {"between": ["intermediate 3", "intermediate 2"], "is_a_saddle": false, "energy_kJ_per_mol": 90.9, "changing_bonds_ang": ["Si–Si 3.82"]}, {"between": ["the products' complex", "intermediate 3"], "is_a_saddle": true, "energy_kJ_per_mol": 98.9, "changing_bonds_ang": ["O–H 1.47", "Si–Si 3.23", "Si–H 2.48", "O–H 1.04"]}]}, "starts_in_the_search": 8854, "series": ["SiH(OH) in a ring of SiH₂, in which what changes is the ring's size", "SiH(OH)–SiH₂ in the ring SiH(OH)(SiH₂)₅ with each etchant"], "structures_ang": {"the separate cluster": ["O 2.483 -0.339 1.114", "Si 2.031 -0.106 -0.483", "Si 0.535 -1.789 -1.171", "Si -1.268 -1.851 0.333", "Si -2.353 0.231 0.339", "Si -0.854 1.923 0.979", "Si 0.951 1.977 -0.522", "H 2.892 -1.185 1.354", "H 3.239 -0.104 -1.359", "H 1.214 -3.115 -1.232", "H 0.030 -1.465 -2.534", "H -2.225 -2.936 -0.023", "H -0.749 -2.132 1.701", "H -3.530 0.206 1.253", "H -2.848 0.522 -1.035", "H -1.545 3.243 1.021", "H -0.342 1.631 2.346", "H 1.898 3.077 -0.181", "H 0.439 2.212 -1.900"], "the reactants' complex": ["O -0.351 -0.485 -2.028", "Si -0.060 1.156 -1.951", "Si 2.001 1.575 -0.895", "Si 1.947 0.691 1.279", "Si 0.272 1.794 2.500", "Si -1.822 1.428 1.503", "Si -1.804 2.156 -0.731", "F 1.256 -3.622 0.260", "O 1.682 -2.192 -2.027", "O -2.250 -1.943 -0.748", "O -0.727 -2.731 1.278", "H 0.431 -1.109 -2.058", "H -0.039 1.725 -3.331", "H 3.127 0.992 -1.679", "H 2.208 3.049 -0.816", "H 3.269 0.840 1.951", "H 1.627 -0.760 1.213", "H 0.257 1.331 3.916", "H 0.562 3.255 2.500", "H -2.888 2.138 2.264", "H -2.125 -0.028 1.549", "H -1.578 3.629 -0.750", "H -3.120 1.886 -1.375", "H -0.509 -1.940 1.797", "H 1.600 -2.711 -1.196", "H 2.550 -1.764 -1.975", "H -2.965 -1.353 -0.461", "H -1.621 -1.365 -1.247", "H 0.410 -3.230 0.708", "H -1.340 -2.414 0.548"], "saddle 1": ["O 2.290 -0.356 -1.371", "Si 0.729 0.325 -0.844", "Si 1.372 2.493 -0.205", "Si 0.094 3.319 1.581", "Si 0.053 1.763 3.338", "Si -0.937 -0.252 2.655", "Si 0.289 -1.205 0.897", "F -1.163 0.923 -0.494", "O -1.272 -2.521 -2.729", "O -2.578 -0.879 -1.524", "O 1.319 -2.653 -2.449", "H 2.966 -0.457 -0.685", "H 0.186 0.141 -2.210", "H 1.245 3.433 -1.360", "H 2.809 2.528 0.201", "H -1.302 3.596 1.144", "H 0.656 4.608 2.082", "H 1.456 1.484 3.758", "H -0.655 2.327 4.524", "H -1.006 -1.179 3.823", "H -2.340 0.013 2.233", "H 1.562 -1.749 1.461", "H -0.468 -2.388 0.389", "H -2.036 -0.126 -1.100", "H -0.264 -2.523 -2.579", "H -1.415 -2.378 -3.680", "H -3.049 -1.326 -0.801", "H -1.874 -1.701 -2.120", "H 1.557 -3.398 -1.876", "H 1.777 -1.861 -2.057"], "intermediate 1": ["O -1.820 0.589 -0.262", "Si -1.124 1.587 0.967", "Si -1.494 -0.113 2.749", "Si -0.033 -1.972 2.788", "Si 0.764 -2.259 0.601", "Si 2.011 -0.335 0.061", "Si 1.205 1.512 1.279", "F -0.920 2.813 -0.336", "O 0.098 -1.736 -3.306", "O -1.093 0.481 -2.706", "O 0.436 2.532 -2.604", "H -1.398 0.486 -1.721", "H -1.995 2.560 1.691", "H -1.391 0.520 4.105", "H -2.868 -0.728 2.731", "H -0.648 -3.233 3.300", "H 1.158 -1.702 3.648", "H -0.397 -2.361 -0.329", "H 1.588 -3.488 0.408", "H 1.947 -0.059 -1.402", "H 3.443 -0.588 0.393", "H 1.526 1.236 2.710", "H 1.981 2.725 0.883", "H -0.613 -0.396 -2.907", "H -0.226 -2.460 -2.745", "H 1.045 -1.672 -3.101", "H 1.360 2.298 -2.422", "H -0.420 1.253 -2.778", "H -2.172 -0.263 0.031", "H 0.050 2.773 -1.727"], "saddle 2": ["O -0.119 -1.590 -0.631", "Si 0.280 -1.971 0.944", "Si 0.908 -0.132 2.253", "Si 0.222 1.889 1.258", "Si 2.098 3.074 0.489", "Si 2.970 1.955 -1.385", "Si 2.927 -0.372 -0.984", "F -1.179 -2.478 1.509", "O -3.907 -2.080 -2.477", "O -3.283 -0.406 1.278", "O -2.412 -0.473 -1.138", "H 0.696 -1.156 -1.027", "H 1.147 -3.170 1.000", "H 0.268 -0.290 3.593", "H 2.378 -0.153 2.464", "H -0.556 2.666 2.266", "H -0.702 1.591 0.131", "H 3.081 3.102 1.612", "H 1.716 4.493 0.222", "H 2.037 2.322 -2.499", "H 4.258 2.642 -1.739", "H 4.018 -0.430 0.070", "H 3.747 -0.837 -2.178", "H -2.806 -0.392 -0.193", "H -2.993 -1.125 -1.674", "H -3.812 -3.001 -2.182", "H -3.677 -2.095 -3.421", "H -3.056 0.414 1.747", "H -1.498 -0.896 -1.013", "H -2.750 -1.099 1.706"], "intermediate 2": ["O 1.245 1.959 -0.188", "Si 2.210 1.238 -1.312", "Si 1.197 -0.631 -2.303", "Si 0.223 -1.929 -0.592", "Si -2.118 -2.036 -0.803", "Si -2.937 -0.036 -1.726", "Si -1.913 1.781 -0.622", "F 2.555 2.348 -2.462", "O 2.945 -0.668 2.467", "O 1.267 1.274 2.323", "O -1.121 0.405 2.678", "H 0.217 1.944 -0.379", "H 3.499 0.953 -0.641", "H 0.188 -0.192 -3.301", "H 2.251 -1.398 -3.024", "H 0.834 -3.288 -0.609", "H 0.589 -1.309 0.711", "H -2.446 -3.240 -1.624", "H -2.689 -2.275 0.555", "H -4.433 -0.135 -1.712", "H -2.569 -0.098 -3.175", "H -2.789 2.915 -1.124", "H -2.625 1.561 0.714", "H 3.162 -0.941 3.373", "H 1.924 0.493 2.414", "H 2.554 -1.456 2.053", "H 1.300 1.577 1.355", "H 0.317 0.909 2.480", "H -1.669 0.822 1.982", "H -1.169 -0.547 2.492"], "saddle 3": ["O 1.088 1.938 -0.181", "Si 2.125 1.227 -1.220", "Si 1.234 -0.715 -2.195", "Si 0.261 -2.010 -0.480", "Si -2.078 -2.129 -0.707", "Si -2.905 -0.155 -1.676", "Si -1.956 1.704 -0.582", "F 2.494 2.299 -2.405", "O 2.995 -0.445 2.414", "O 1.179 1.396 2.305", "O -1.149 0.370 2.763", "H -0.069 1.851 -0.399", "H 3.410 0.978 -0.519", "H 0.227 -0.366 -3.231", "H 2.334 -1.464 -2.865", "H 0.869 -3.371 -0.476", "H 0.605 -1.379 0.825", "H -2.402 -3.338 -1.519", "H -2.671 -2.343 0.645", "H -4.400 -0.245 -1.670", "H -2.512 -0.212 -3.117", "H -2.742 2.856 -1.163", "H -2.661 1.558 0.758", "H 3.688 -0.215 1.773", "H 1.888 0.666 2.386", "H 2.604 -1.265 2.067", "H 1.159 1.660 1.305", "H 0.270 0.970 2.507", "H -1.742 0.759 2.091", "H -1.146 -0.581 2.567"], "the products' complex": ["O -0.289 -1.141 0.527", "Si 0.305 -1.397 2.027", "Si 0.811 0.682 2.992", "Si -0.374 2.363 1.857", "Si 0.623 2.953 -0.186", "Si 0.922 1.200 -1.718", "Si 2.609 -0.263 -0.990", "F -0.875 -2.078 2.936", "O -0.401 -2.933 -1.366", "O -2.551 -1.733 -2.525", "O -2.748 -0.140 -0.294", "H 2.673 -0.320 0.492", "H 1.382 -2.416 2.001", "H 0.430 0.647 4.431", "H 2.273 0.933 2.904", "H -0.431 3.583 2.713", "H -1.771 1.905 1.634", "H 1.964 3.532 0.113", "H -0.195 4.030 -0.814", "H -0.353 0.488 -1.974", "H 1.363 1.802 -3.009", "H 3.929 0.225 -1.474", "H 2.403 -1.642 -1.504", "H -2.680 0.808 -0.482", "H 0.368 -2.855 -1.951", "H -0.287 -1.864 -0.179", "H -1.167 -2.571 -1.883", "H -3.342 -2.289 -2.589", "H -1.871 -0.386 0.077", "H -2.721 -1.123 -1.764"], "intermediate 3": ["O 2.707 0.634 -0.312", "Si 0.360 1.022 -0.312", "Si 0.520 1.168 -2.649", "Si -0.506 -0.761 -3.525", "Si -2.476 -1.213 -2.323", "Si -1.950 -1.941 -0.140", "Si 0.196 -1.192 0.458", "F -1.294 1.450 -0.169", "O 0.821 1.460 3.560", "O -1.781 1.202 2.596", "O 3.078 0.463 2.355", "H 3.034 -0.173 -0.739", "H 0.912 2.091 0.542", "H 1.917 1.293 -3.143", "H -0.251 2.357 -3.112", "H 0.419 -1.918 -3.368", "H -0.791 -0.602 -4.979", "H -3.288 -2.246 -3.026", "H -3.293 0.029 -2.252", "H -2.963 -1.419 0.819", "H -2.014 -3.429 -0.097", "H 0.429 -1.331 1.920", "H 1.201 -2.032 -0.248", "H -0.093 1.320 3.213", "H 0.767 1.244 4.503", "H 2.241 0.774 2.783", "H -1.823 1.349 1.632", "H -2.181 0.329 2.728", "H 2.931 0.537 0.654", "H 3.172 -0.461 2.631"]}, "run_times": ["search by a learned potential (OrbMol-v2) plus a model of solvation (30 atoms): 891 s on 32 vCPUs (AMD EPYC).", "convergence of saddles, with the descents to their ends, by B3LYP-D4 in C-PCM water, in PySCF, 7 runs (30 atoms): 576 to 1,989 s each on 16 vCPUs (AMD EPYC, Intel Xeon).", "relaxation of the lowest candidates by B3LYP-D4 in C-PCM water, in PySCF, 6 runs (30 atoms): 53 to 945 s each on 16 vCPUs (AMD EPYC, Intel Xeon).", "vibrations by B3LYP-D4 in C-PCM water, in PySCF, 8 runs (30 atoms): 642 to 969 s each on 32 vCPUs (AMD EPYC, Intel Xeon).", "def2-TZVPD single points in PySCF, in four functionals in SMD water, and in ωB97M-V also in C-PCM and a vacuum, 12 runs (30 atoms): 467 to 969 s each on 8 vCPUs (AMD EPYC, Intel Xeon).", "search by a learned potential (OrbMol-v2) plus a model of solvation, 3 runs (11 to 21 atoms): 175 to 276 s each on 16 vCPUs (AMD EPYC, Intel Xeon).", "relaxation of the lowest candidates by B3LYP-D4 in C-PCM water, in PySCF, 2 runs (19 to 21 atoms): 246 to 350 s each on 8 vCPUs (AMD EPYC).", "vibrations by B3LYP-D4 in C-PCM water, in PySCF, 2 runs (19 to 21 atoms): 294 to 362 s each on 16 vCPUs (AMD EPYC).", "relaxation of the lowest candidates by B3LYP-D4 in C-PCM water, in PySCF, 2 runs (2 to 11 atoms): 12 to 117 s each on 4 vCPUs (AMD EPYC).", "vibrations by B3LYP-D4 in C-PCM water, in PySCF, 2 runs (2 to 11 atoms): 7 to 113 s each on 4 vCPUs (AMD EPYC).", "search by a learned potential (OrbMol-v2) plus a model of solvation (2 atoms): 11 s on 4 vCPUs (AMD EPYC).", "def2-TZVPD single points in PySCF, in four functionals in SMD water, and in ωB97M-V also in C-PCM and a vacuum, 4 runs (2 to 21 atoms): 11 to 654 s each on 4 vCPUs (AMD EPYC)."]}